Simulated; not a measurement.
{"formula": "Ta2AlC", "space_group": "P6_3/mmc", "property": "the phonon spectrum, its stability, and the vibrational entropy and zero-point energy", "method": {"name": "harmonic phonons, starting from the crystal as relaxed in r²SCAN", "program": "dft", "settings": {"functional": "PBEsol"}, "run_in": "PBEsol", "as_run": ["The crystal was first relaxed again in that method, from 14.26 to 14.11 Å³ per atom."], "by_quantity": ["standard entropy: PBEsol, harmonic, at 298 K, on the crystal relaxed again in that", "heat capacity: PBEsol, harmonic, at constant volume, at 298 K, on the crystal relaxed again in that", "highest phonon at Γ without LO–TO splitting: PBEsol, harmonic, on the crystal relaxed again in that"], "in_general": "Force constants come from frozen waves, after relaxing the crystal again if the functional is another, and the LO–TO splitting from Born charges. Anharmonicity is left out, so a structure that heat keeps stable can have imaginary modes. Soft modes depend strongly on the cell, and therefore on the functional. Nine in ten simple crystals' entropies lie within 6% of measured ones (76 tests; CRC Handbook; Robie and Hemingway, 1995). The DFT code gives the forces and Born charges. Our own scripts find the force constants and frequencies at the calculated wavevectors. phonopy interpolates between them, and the scripts sum over its modes."}, "notes": ["Dispersion: every mode's frequency in cm⁻¹ along three lines from Γ, in the reciprocal axes of the conventional cell, up to the wave that doubles the primitive cell. A point with * is interpolated."], "structure": {"cell": {"a": 3.075, "c": 13.932}, "sites": [["Ta", "4f", "1/3", "2/3", 0.5904], ["Al", "2c", "1/3", "2/3", 0.25], ["C", "2a", 0, 0, 0]], "relaxed_in": "r²SCAN", "starting_structure": "a calculated one from the Materials Project"}, "values": {"has_no_imaginary_phonon_by_PBEsol": true, "lowest_optical_phonon_at_Γ_(negative_if_imaginary)_by_PBEsol_in_cm⁻¹": 64, "highest_phonon_at_Γ_without_the_LO_shift_by_PBEsol_in_cm⁻¹": 681, "lowest_phonon_among_the_waves_that_double_the_cell_(negative_if_imaginary)_by_PBEsol_in_cm⁻¹": 42, "most_imaginary_phonon_(negative_or_0_if_there_is_none)_by_PBEsol_in_cm⁻¹": 0, "top_of_the_phonon_spectrum_by_PBEsol_in_cm⁻¹": 696, "mean_phonon_frequency_by_PBEsol_in_cm⁻¹": 309, "ratio_of_the_lowest_phonon_gap's_upper_edge_to_its_lower_(1_if_there_is_no_gap)_by_PBEsol": 1.19, "zero-point_energy_by_PBEsol_in_meV_per_atom": 57.5, "vibrational_entropy_at_298_K_by_PBEsol_in_J/(K·mol_of_atoms)": 23.6, "harmonic_heat_capacity_at_298_K_by_PBEsol_in_J/(K·mol_of_atoms)": 20.1}, "notes_on_the_results": {"notes": ["Harmonic phonons with PBEsol, by frozen waves at 8 distinct wavevectors, interpolated by phonopy from a superlattice that is at least 12 Å across. The crystal was first relaxed again in that method, from 14.26 to 14.11 Å³ per atom. The electrons are smeared by 0.15 eV, which weakens any anomaly that comes from the Fermi surface.", "Structure in PBEsol: {\"group\": \"P6_3/mmc\", \"cell\": {\"a\": 3.067, \"c\": 13.863}, \"sites\": [[\"Ta\", \"4f\", \"1/3\", \"2/3\", 0.5899], [\"Al\", \"2c\", \"1/3\", \"2/3\", 0.25], [\"C\", \"2a\", 0, 0, 0]]} Neighbours: Ta has 3 C at 2.17 Å, 3 Al at 2.84 Å and 9 Ta (3 at 3.06 and 6 at 3.07 Å). Al has 6 Ta at 2.84 Å and 6 Al at 3.07 Å [anticuboctahedron]. C has 6 Ta at 2.17 Å [CTa₆ octahedron].", "Stability: no mode is imaginary at the wavevectors that were calculated, and the interpolation finds none between them, though it can miss a weak instability to a uniform strain.", "At Γ the optical modes are at 64 (×2), 95, 119 (×2), 135 (×2), 170, 188 (×2), 189 (×2), 196, 340, 352, 657, 658, 681 (×2) and 681 (×2) cm⁻¹. The whole spectrum's top is 696 cm⁻¹.", "On the zone's boundary, where a wave doubles the cell, the lowest mode at each point is 42 cm⁻¹ at A, 138 cm⁻¹ at M and 139 cm⁻¹ at L. The softest has 93% of its kinetic energy on Ta, and moves the atoms mostly perpendicular to c.", "Branches, with each element's share of their kinetic energy: 16 from 0 to 286 cm⁻¹ (74% Ta, 25% Al); 2 from 340 to 352 cm⁻¹ (96% Al); 6 from 641 to 696 cm⁻¹ (98% C). The widest gap between them spans 289 cm⁻¹. The lowest gap runs from 286 to 340 cm⁻¹, and the frequency of its upper edge is 1.19 times that of its lower edge.", "The mean frequency is 309 cm⁻¹. By element it is 158 for Ta, 260 for Al and 660 for C. At 298 K the root-mean-square displacement along one axis, averaged over all directions, is 0.050 Å for Ta, 0.077 Å for Al and 0.059 Å for C.", "The zero-point energy is 57.5 meV per atom, and the vibrational free energy, with it, is 23 meV per atom at 298 K, −77 at 600 K and −266 at 1000 K. At 298 K the entropy is 23.6 and the heat capacity at constant volume 20.1 J/(K·mol of atoms), which is 81% of 3R. These leave out anharmonicity, thermal expansion and the electrons' part.", "Along (ζ, 0, 0), ζ = 0: 0 (×3), 64 (×2), 95, 119 (×2), 135 (×2), 170, 188 (×2), 189 (×2), 196, 340, 352, 657, 658, 681 (×2), 681 (×2); ζ = 1/8*: 48, 56, 76, 79, 82, 84, 123, 135, 137, 137, 181, 187, 188, 190, 210, 214, 342, 352, 656, 656, 671, 672, 679, 679; ζ = 1/4: 91, 91, 102, 107, 127, 132, 139, 142, 150, 158, 179, 190, 192, 195, 248, 252, 346, 350, 647, 647, 665, 668, 679, 679; ζ = 3/8*: 119, 123, 133, 137, 139, 147, 153, 159, 175, 177, 192, 194, 200, 204, 275, 278, 348, 349, 646, 647, 674, 675, 687, 688; ζ = 1/2: 138, 139, 141, 142, 146, 148, 154, 163, 183, 187, 194 (×2), 212, 218, 284, 286, 347, 349, 641, 642, 687, 687, 693, 694.", "Along (ζ, ζ, 0), ζ = 0: as above; ζ = 1/6*: 94, 109, 110, 125, 136, 138, 149, 150, 154, 164, 172, 196, 199, 206, 254, 255, 347, 349, 653, 654, 669, 671, 672, 673; ζ = 1/4: 120, 141, 146, 147, 154, 155, 161, 174, 175, 180, 192, 203, 223, 229, 267, 268, 348, 348, 650, 651, 680, 680, 692, 693; ζ = 1/3*: 131 (×2), 156 (×2), 164, 173, 178 (×2), 180 (×2), 195, 205, 249, 250, 256 (×2), 348 (×2), 653, 653, 693 (×2), 693 (×2); ζ = 1/2: 138, 139, 141, 142, 146, 148, 154, 163, 183, 187, 194 (×2), 212, 218, 284, 286, 347, 349, 641, 642, 687, 687, 693, 694.", "Along (0, 0, ζ), ζ = 0: as above; ζ = 1/8*: 11 (×2), 16, 62 (×2), 93, 120 (×2), 135 (×2), 172, 188 (×2), 189 (×2), 195, 340, 352, 657, 658, 681 (×2), 681 (×2); ζ = 1/4*: 22 (×2), 32, 58 (×2), 85, 122 (×2), 133 (×2), 176, 188 (×2), 189 (×2), 193, 342, 351, 657, 658, 681 (×2), 681 (×2); ζ = 3/8*: 32 (×2), 47, 51 (×2), 75, 125 (×2), 131 (×2), 181, 188 (×2), 188 (×2), 190, 345, 350, 658, 658, 681 (×4); ζ = 1/2: 42 (×4), 62 (×2), 128 (×4), 186 (×2), 188 (×4), 348 (×2), 658 (×2), 681 (×4)."]}, "run_times": {"this_calculation": ["PBEsol single point, 3 runs (8 atoms): from 3 s (128 k-points) to 5 s (1,024 k-points) on 4 vCPUs (AMD EPYC), summing to 13 s.", "PBEsol single point, 32 runs: from 9 s (8 atoms, 1,024 k-points) to 2.7 min (32 atoms, 256 k-points) on 16 vCPUs, summing to 26 min.", "PBEsol relaxation, 2 runs (8 atoms): 6 s (432 k-points, 6 steps) and 7 s (1,024 k-points, 4 steps) on 4 vCPUs (AMD EPYC).", "phonopy, phonon spectrum and thermal properties from given force constants (8 atoms): 2 s on 4 vCPUs (Intel Xeon).", "phonopy, phonon dispersion from given force constants (8 atoms): 1 s on 4 vCPUs (Intel Xeon).", "Together these used 6.9 vCPU-hours."]}}